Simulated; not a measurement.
{"formula": "CsTcF8", "space_group": "P4/nmm", "property": "relaxed structure and formation energy", "method": {"name": "r²SCAN", "program": "dft", "known_error": "On oxides and halides in our tests, it missed measured formation enthalpies by 0.07 eV per atom and volumes by 1% on average. Its competing phases and elements may have used any of our builds. Put on one zero, their energies agreed within 0.13 meV per atom in nine of ten, but about one magnetic run in fifty ended in another state."}, "notes": ["A learned potential took the relaxation's first steps, and DFT finished it. No distortion of lower symmetry was looked for, except any that an order of spins or orbitals brings, so the crystal may be unstable against one.", "The hull is built from a list of measured and predicted phases of these elements, in the same method. Most of those were relaxed by a learned potential and then loosely by DFT, which in a few left the potential's cell as it was.", "In our tests the cohesive energies of 22 transition metals missed by 0.4 eV per atom on average, and a compound carries its elements' errors in proportion.", "The density takes Tc's mass number as 98.", "A label such as F1 counts that element's sites, in the structure's order.", "The formation energy is relative to bcc Cs, hcp Tc and F₂ molecules.", "Our list of phases has no other structure of this formula, so none was compared.", "Technetium has no stable isotope, so this crystal is radioactive.", "The gap of a halide in r²SCAN is typically 25 to 35% too narrow, by our tests."], "values": {"formation_energy_eV_per_atom": -2.238, "energy_above_hull_meV_per_atom": 0, "cohesive_energy_eV_per_atom": 3.64, "band_gap_eV": 1.24, "gap_is_direct": false, "least_direct_gap_eV": 1.25, "density_g_per_cm3": 4.06, "volume_Å3_per_atom": 15.67, "magnetic_order": "none", "dimensions_of_bonding": 3, "is_polar": false, "nearest_neighbours_Å": {"Tc–F": 1.89, "Cs–F": 3.15}, "neighbours": {"Cs": "12 F at 3.15 Å [4 more F at 3.75 Å]", "Tc": "8 F (4 at 1.89 and 4 at 1.90 Å) [TcF₈ square antiprism]", "F1": "1 Tc at 1.89 Å and 1 Cs at 3.15 Å", "F2": "1 Tc at 1.90 Å and 2 Cs at 3.15 Å"}, "lowest_mixture_of_other_formulas": [{"formula": "CsTcF7", "space_group": "Pbca", "share_of_atoms": 0.9, "formation_energy_eV_per_atom": -2.435, "structure_is_by_analogy": true}, {"formula": "F2", "space_group": "C2/c", "share_of_atoms": 0.1, "formation_energy_eV_per_atom": -0.048, "structure_is_from": "the Materials Project"}], "energy_above_that_mixture_meV_per_atom": -42}, "structure": {"origin_choice": 2, "cell": {"a": 7.867, "c": 5.063}, "sites": [["Cs", "2a", 0.75, 0.25, 0], ["Tc", "2c", 0.25, 0.25, 0.3823], ["F", "8i", 0.25, 0.0466, 0.5807], ["F", "8j", 0.1067, 0.1067, 0.1767]], "relaxed_in": "r²SCAN", "before_relaxation": {"source": "a guess, made by putting other elements into another crystal's structure, and relaxing or resizing it with learned potentials", "space_group": "P4/nmm", "origin_choice": 2, "cell": {"a": 7.838, "c": 5.202}, "sites": [["Cs", "2a", 0.75, 0.25, 0], ["Tc", "2c", 0.25, 0.25, 0.3543], ["F", "8i", 0.25, 0.0452, 0.5461], ["F", "8j", 0.1058, 0.1058, 0.1543]]}}, "notes_on_the_results": {"notes": ["No moments survive from a start with parallel spins.", "The band gap is indirect, from a point near k = (0, 0, 0.25) to Γ. The least direct gap lies at M. Here k is in the reciprocal axes of the conventional cell."]}, "run_times": {"relaxation_and_ground_state": ["The learned potential PET-MAD, first guess at the structure, which DFT may not use (20 atoms): 13 s on 4 vCPUs (AMD EPYC).", "r²SCAN single point, 2 runs (20 atoms): 17 s (45 k-points, spin-polarised) and 17 s (128 k-points) on 4 vCPUs (Intel Xeon).", "r²SCAN relaxation (20 atoms, 45 k-points, 8 steps): 22 s on 4 vCPUs (Intel Xeon).", "r²SCAN single point with band energies (20 atoms, 45 k-points, bands at 39 k-points): 6 s on 16 vCPUs (AMD EPYC).", "r²SCAN single point with band energies (20 atoms, 45 k-points, bands at 20 k-points): 31 s on 4 vCPUs (Intel Xeon).", "Together these used 8.3 vCPU-minutes."]}}